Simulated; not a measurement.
{"series": "Responses to fields and strains: Fluorite oxides with 1 Mg on cation sites, 1 anion vacancy and 2 uncompensated anion vacancies, in a cell of 32 formula units, stress-free", "what_changes": "the host", "about": "These values are gathered from the members' own records, and the series may have further members that aren't given here. A pair of members is compared in the methods that have both. The methods disagree on it if two put it in opposite orders, each by more than any stated margin, and it's otherwise too close to tell if one is within that margin. Signs are counted likewise. A percentage is null where the mean size is within the margin. Agreement between methods doesn't show that they're right.", "quantities": [{"quantity": "the polar phase's mean static permittivity", "methods_and_checks": ["DFT, for one domain at 0 K, from structures that the learned potential PET-MAD proposed. Each functional has its own relaxations. Against measurements, the static permittivity of stress-free cells in r²SCAN+rVV10 had errors of −31 to +145% (8 values) in HfO2 and its alloys and −11 to +27% (6 values) in ZrO2 and its alloys."], "members": [{"member": "Hf0.5Zr0.5O2", "r²SCAN+rVV10": 24.0, "r²SCAN": 24.7, "PBEsol": 25.4, "LDA": 24.1, "HSE06": 23.9}, {"member": "HfO2", "r²SCAN+rVV10": 21.0, "r²SCAN": 21.6, "PBEsol": 22.3, "LDA": 21.3, "HSE06": 20.8}, {"member": "ZrO2", "r²SCAN+rVV10": 26.6, "r²SCAN": 27.4, "PBEsol": 28.1, "LDA": 26.7, "HSE06": 26.3}], "agreement": {"margin": 0.3, "all methods": {"on_each_member's_sign": {"agree": 3, "disagree": 0}, "on_each_pair's_order": {"agree": 3, "disagree": 0}}, "r²SCAN against r²SCAN+rVV10": {"on_each_member's_sign": {"agree": 3, "disagree": 0}, "on_each_pair's_order": {"agree": 3, "disagree": 0}, "mean_difference": 0.7, "mean_absolute_difference_as_percent_of_the_mean_size": 2.9, "mean_absolute_difference_in_changes_between_members_as_percent_of_their_mean_size": 3.6}, "PBEsol against r²SCAN+rVV10": {"on_each_member's_sign": {"agree": 3, "disagree": 0}, "on_each_pair's_order": {"agree": 3, "disagree": 0}, "mean_difference": 1.4, "mean_absolute_difference_as_percent_of_the_mean_size": 5.9, "mean_absolute_difference_in_changes_between_members_as_percent_of_their_mean_size": 3.6}, "LDA against r²SCAN+rVV10": {"on_each_member's_sign": {"agree": 3, "disagree": 0}, "on_each_pair's_order": {"agree": 3, "disagree": 0}, "mean_difference": 0.167, "mean_absolute_difference_as_percent_of_the_mean_size": 0.7, "mean_absolute_difference_in_changes_between_members_as_percent_of_their_mean_size": 3.6}, "HSE06 against r²SCAN+rVV10": {"on_each_member's_sign": {"agree": 3, "disagree": 0}, "on_each_pair's_order": {"agree": 3, "disagree": 0}, "mean_difference": -0.2, "mean_absolute_difference_as_percent_of_the_mean_size": 0.8, "mean_absolute_difference_in_changes_between_members_as_percent_of_their_mean_size": 3.6}}}, {"quantity": "the polar phase's e33, in C/m²", "methods_and_checks": ["DFT, for one domain at 0 K, from structures that the learned potential PET-MAD proposed. Each functional has its own relaxations. Signs are for an axis along the polarisation, as counted from the fluorite structure. This quantity wasn't checked against measurements in HfO2 or ZrO2."], "members": [{"member": "Hf0.5Zr0.5O2", "r²SCAN+rVV10": -1.35, "r²SCAN": -1.14, "PBEsol": -1.27, "LDA": -1.54, "HSE06": -1.02}, {"member": "HfO2", "r²SCAN+rVV10": -1.49, "r²SCAN": -1.37, "PBEsol": -1.44, "LDA": -1.6, "HSE06": -1.37}, {"member": "ZrO2", "r²SCAN+rVV10": -1.53, "r²SCAN": -1.26, "PBEsol": -1.43, "LDA": -1.81, "HSE06": -1.08}], "agreement": {"margin": 0.015, "all methods": {"on_each_member's_sign": {"agree": 3, "disagree": 0}, "on_each_pair's_order": {"agree": 2, "disagree": 1}}, "r²SCAN against r²SCAN+rVV10": {"on_each_member's_sign": {"agree": 3, "disagree": 0}, "on_each_pair's_order": {"agree": 2, "disagree": 1}, "mean_difference": 0.2, "mean_absolute_difference_as_percent_of_the_mean_size": 13.7, "mean_absolute_difference_in_changes_between_members_as_percent_of_their_mean_size": 83.3}, "PBEsol against r²SCAN+rVV10": {"on_each_member's_sign": {"agree": 3, "disagree": 0}, "on_each_pair's_order": {"agree": 2, "disagree": 0, "too_close_to_tell": 1}, "mean_difference": 0.0767, "mean_absolute_difference_as_percent_of_the_mean_size": 5.3, "mean_absolute_difference_in_changes_between_members_as_percent_of_their_mean_size": 27.8}, "LDA against r²SCAN+rVV10": {"on_each_member's_sign": {"agree": 3, "disagree": 0}, "on_each_pair's_order": {"agree": 3, "disagree": 0}, "mean_difference": -0.193, "mean_absolute_difference_as_percent_of_the_mean_size": 13.3, "mean_absolute_difference_in_changes_between_members_as_percent_of_their_mean_size": 94.4}, "HSE06 against r²SCAN+rVV10": {"on_each_member's_sign": {"agree": 3, "disagree": 0}, "on_each_pair's_order": {"agree": 2, "disagree": 1}, "mean_difference": 0.3, "mean_absolute_difference_as_percent_of_the_mean_size": 20.6, "mean_absolute_difference_in_changes_between_members_as_percent_of_their_mean_size": 183.3}}}, {"quantity": "the polar phase's d33 with its plane clamped, in pm/V", "methods_and_checks": ["DFT, for one domain at 0 K, from structures that the learned potential PET-MAD proposed. Each functional has its own relaxations. Signs are for an axis along the polarisation, as counted from the fluorite structure. This quantity wasn't checked against measurements in HfO2 or ZrO2."], "members": [{"member": "Hf0.5Zr0.5O2", "r²SCAN+rVV10": -3.64, "r²SCAN": -3.07, "PBEsol": -3.57, "LDA": -4.17, "HSE06": -2.64}, {"member": "HfO2", "r²SCAN+rVV10": -3.9, "r²SCAN": -3.56, "PBEsol": -3.95, "LDA": -4.26, "HSE06": -3.51}, {"member": "ZrO2", "r²SCAN+rVV10": -4.26, "r²SCAN": -3.45, "PBEsol": -4.14, "LDA": -5.04, "HSE06": -2.83}], "agreement": {"margin": 0.05, "all methods": {"on_each_member's_sign": {"agree": 3, "disagree": 0}, "on_each_pair's_order": {"agree": 2, "disagree": 1}}, "r²SCAN against r²SCAN+rVV10": {"on_each_member's_sign": {"agree": 3, "disagree": 0}, "on_each_pair's_order": {"agree": 2, "disagree": 1}, "mean_difference": 0.573, "mean_absolute_difference_as_percent_of_the_mean_size": 14.6, "mean_absolute_difference_in_changes_between_members_as_percent_of_their_mean_size": 75.8}, "PBEsol against r²SCAN+rVV10": {"on_each_member's_sign": {"agree": 3, "disagree": 0}, "on_each_pair's_order": {"agree": 3, "disagree": 0}, "mean_difference": 0.0467, "mean_absolute_difference_as_percent_of_the_mean_size": 2.0, "mean_absolute_difference_in_changes_between_members_as_percent_of_their_mean_size": 27.4}, "LDA against r²SCAN+rVV10": {"on_each_member's_sign": {"agree": 3, "disagree": 0}, "on_each_pair's_order": {"agree": 3, "disagree": 0}, "mean_difference": -0.557, "mean_absolute_difference_as_percent_of_the_mean_size": 14.2, "mean_absolute_difference_in_changes_between_members_as_percent_of_their_mean_size": 67.7}, "HSE06 against r²SCAN+rVV10": {"on_each_member's_sign": {"agree": 3, "disagree": 0}, "on_each_pair's_order": {"agree": 2, "disagree": 1}, "mean_difference": 0.94, "mean_absolute_difference_as_percent_of_the_mean_size": 23.9, "mean_absolute_difference_in_changes_between_members_as_percent_of_their_mean_size": 167.7}}}, {"quantity": "the tetragonal phase's mean static permittivity", "methods_and_checks": ["DFT, for one domain at 0 K, from structures that the learned potential PET-MAD proposed. Each functional has its own relaxations. Against measurements, the static permittivity of stress-free cells in r²SCAN+rVV10 had errors of −31 to +145% (8 values) in HfO2 and its alloys and −11 to +27% (6 values) in ZrO2 and its alloys."], "members": [{"member": "Hf0.5Zr0.5O2", "note": "In every method the tetragonal cell has distorted with the cell's own period, and only 41 to 52% of the Hf and Zr that could have eight bonds keep them. That can halve its permittivity. In r²SCAN+rVV10 the tetragonal cell would deform if it were wholly free, so its permittivity is only that of a held cell. The other methods weren't tested for that.", "PBEsol": 34.0, "LDA": 31.9, "HSE06": 34.8}, {"member": "HfO2", "note": "In every method the tetragonal cell has distorted with the cell's own period, and only 21 to 41% of the Hf and Zr that could have eight bonds keep them. That can halve its permittivity. In r²SCAN+rVV10 the tetragonal cell would deform if it were wholly free, so its permittivity is only that of a held cell. The other methods weren't tested for that. The tetragonal phase's ions don't respond linearly to fields of ±1 MV/cm in r²SCAN+rVV10, so its linear values may hold only for much smaller ones. The tetragonal phase's atoms moved further after its cell was relaxed, which leaves a stress of 0.8 GPa in r²SCAN+rVV10, 0.6 GPa in r²SCAN, 0.5 GPa in PBEsol and 0.6 GPa in LDA.", "PBEsol": 33.7, "LDA": 30.3, "HSE06": 27.1}, {"member": "ZrO2", "r²SCAN+rVV10": 47.3, "r²SCAN": 55.0, "PBEsol": 51.8, "LDA": 41.0, "HSE06": 42.9}]}, {"quantity": "the monoclinic phase's mean static permittivity", "methods_and_checks": ["DFT, for one domain at 0 K, from structures that the learned potential PET-MAD proposed. Each functional has its own relaxations. Against measurements, the static permittivity of stress-free cells in r²SCAN+rVV10 had errors of −31 to +145% (8 values) in HfO2 and its alloys and −11 to +27% (6 values) in ZrO2 and its alloys."], "members": [{"member": "Hf0.5Zr0.5O2", "note": "Its own record lists a doubt. In LDA the monoclinic phase's gap is under 0.6 eV, where a functional's error in the gap can weigh heavily on the responses.", "r²SCAN+rVV10": 18.6, "r²SCAN": 19.0, "PBEsol": 19.9, "LDA": 19.1, "HSE06": 18.2}, {"member": "HfO2", "r²SCAN+rVV10": 17.2, "r²SCAN": 17.6, "PBEsol": 18.3, "LDA": 17.5, "HSE06": 17.0}, {"member": "ZrO2", "r²SCAN+rVV10": 19.6, "r²SCAN": 19.9, "PBEsol": 20.8, "LDA": 19.8, "HSE06": 19.0}], "agreement": {"margin": 0.2, "all methods": {"on_each_member's_sign": {"agree": 3, "disagree": 0}, "on_each_pair's_order": {"agree": 3, "disagree": 0}}, "r²SCAN against r²SCAN+rVV10": {"on_each_member's_sign": {"agree": 3, "disagree": 0}, "on_each_pair's_order": {"agree": 3, "disagree": 0}, "mean_difference": 0.367, "mean_absolute_difference_as_percent_of_the_mean_size": 2.0, "mean_absolute_difference_in_changes_between_members_as_percent_of_their_mean_size": 4.2}, "PBEsol against r²SCAN+rVV10": {"on_each_member's_sign": {"agree": 3, "disagree": 0}, "on_each_pair's_order": {"agree": 3, "disagree": 0}, "mean_difference": 1.2, "mean_absolute_difference_as_percent_of_the_mean_size": 6.5, "mean_absolute_difference_in_changes_between_members_as_percent_of_their_mean_size": 8.3}, "LDA against r²SCAN+rVV10": {"on_each_member's_sign": {"agree": 3, "disagree": 0}, "on_each_pair's_order": {"agree": 3, "disagree": 0}, "mean_difference": 0.333, "mean_absolute_difference_as_percent_of_the_mean_size": 1.8, "mean_absolute_difference_in_changes_between_members_as_percent_of_their_mean_size": 12.5}, "HSE06 against r²SCAN+rVV10": {"on_each_member's_sign": {"agree": 3, "disagree": 0}, "on_each_pair's_order": {"agree": 3, "disagree": 0}, "mean_difference": -0.4, "mean_absolute_difference_as_percent_of_the_mean_size": 2.2, "mean_absolute_difference_in_changes_between_members_as_percent_of_their_mean_size": 16.7}}}]}